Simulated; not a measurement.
{"formula": "Y3ZnS2", "space_group": "Immm", "property": "plasma frequency and Fermi velocity", "method": {"name": "r²SCAN", "program": "The DFT code and BoltzTraP2 26.3.1", "known_error": "In our tests on 28 metals, its plasma frequencies missed the measured ones by 13% in the median and were mostly too high, most of all in the magnets Fe and FeSn, at 1.7 and 2.6 times the measured."}, "notes": ["BoltzTraP2 interpolated the bands from 249 irreducible k-points. The sums over the Fermi surface are at 300 K, without spin–orbit coupling. The plasma frequency is Drude's, unscreened. All electrons are taken to have one mean free path λ, which isn't calculated. Correlations that make electrons heavier are left out."], "structure": {"cell": {"a": 3.884, "b": 5.649, "c": 12.241}, "sites": [["Y", "2a", 0, 0, 0], ["Y", "4i", 0, 0, 0.3269], ["Zn", "2d", 0.5, 0, 0.5], ["S", "4j", 0.5, 0, 0.1661]], "relaxed_in": "r²SCAN", "starting_structure": "a calculated one from the Alexandria database"}, "values": {"plasma_frequency_eV": 3.2, "rms_fermi_velocity_1e5_m_per_s": 4.49, "resistivity_times_mean_free_path_1e-16_ohm_m2": 22.7, "lowest_plasma_frequency_eV": 2.98, "highest_plasma_frequency_eV": 3.48, "resistivity_times_mean_free_path_along_best_axis_1e-16_ohm_m2": 19.8, "resistivity_times_mean_free_path_along_worst_axis_1e-16_ohm_m2": 26.5}, "ground_state": {"method": "r²SCAN", "program": "dft", "energy_above_hull_meV_per_atom": 30, "magnetic_order": "none"}, "notes_on_the_results": {"notes": ["The plasma frequency is 3.48 eV along a, 3.12 along c and 2.98 along b, with a root mean square of 3.20. On their own k-mesh, these sums have 0.43 states per eV and atom at the Fermi level.", "The resistivity times λ is 19.8 × 10⁻¹⁶ Ω m² along a, 22.7 along c and 26.5 along b, with a harmonic mean of 22.7."]}, "run_times": {"this_property": ["r²SCAN single point with band energies (6 atoms, 320 k-points, bands at 100 k-points): 10 s on 4 vCPUs (AMD EPYC).", "r²SCAN single point with band energies, 2 runs (6 atoms, 320 k-points): 7 s (bands at 249 k-points) and 9 s (bands at 320 k-points) on 16 vCPUs (AMD EPYC).", "BoltzTraP2, band interpolation and Boltzmann transport, 2 runs (6 atoms, 4 bands): 3 s (100 irreducible k-points) and 4 s (249 irreducible k-points) on 4 vCPUs (AMD EPYC).", "Together these used 5.4 vCPU-minutes."]}}